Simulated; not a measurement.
{"formula": "Ti3RhZn2", "space_group": "P4mm", "property": "plasma frequency and Fermi velocity", "method": {"name": "r²SCAN", "program": "The DFT code and BoltzTraP2 26.3.1", "known_error": "In our tests on 28 metals, its plasma frequencies missed the measured ones by 13% in the median and were mostly too high, most of all in the magnets Fe and FeSn, at 1.7 and 2.6 times the measured."}, "notes": ["BoltzTraP2 interpolated the bands from 288 irreducible k-points. The sums over the Fermi surface are at 300 K, without spin–orbit coupling. The plasma frequency is Drude's, unscreened. All electrons are taken to have one mean free path λ, which isn't calculated. Correlations that make electrons heavier are left out.", "These are the figures of the magnetic order that is given, and can change much with that order."], "caution": "The crystal's structure or ground state is in some doubt; see the notes after the results.", "structure": {"cell": {"a": 3.14, "c": 9.252}, "sites": [["Ti", "1a", 0, 0, 0], ["Ti", "1a", 0, 0, 0.3436], ["Ti", "1b", 0.5, 0.5, 0.5263], ["Rh", "1b", 0.5, 0.5, 0.8552], ["Zn", "1a", 0, 0, 0.6963], ["Zn", "1b", 0.5, 0.5, 0.1722]], "relaxed_in": "r²SCAN", "starting_structure": "a calculated one from the Open Quantum Materials Database"}, "values": {"plasma_frequency_eV": 2.67, "rms_fermi_velocity_1e5_m_per_s": 2.65, "resistivity_times_mean_free_path_1e-16_ohm_m2": 18.9, "lowest_plasma_frequency_eV": 0.94, "highest_plasma_frequency_eV": 3.21, "resistivity_times_mean_free_path_along_best_axis_1e-16_ohm_m2": 13.2, "resistivity_times_mean_free_path_along_worst_axis_1e-16_ohm_m2": 138}, "ground_state": {"method": "r²SCAN", "program": "dft", "energy_above_hull_meV_per_atom": 68, "magnetic_order": "antiferromagnetic", "kind_of_order_is_decided_in_this_method": false}, "notes_on_the_results": {"notes": ["The plasma frequency is 3.21 eV in the ab plane and 0.94 along c, with a root mean square of 2.67. On their own k-mesh, these sums have 0.59 states per eV and atom at the Fermi level.", "The resistivity times λ is 13.2 × 10⁻¹⁶ Ω m² in the ab plane and 138 along c, with a harmonic mean of 18.9.", "The remaining notes are on the crystal's structure and ground state.", "The magnetic order is undecided, since the lowest states are too close to rank with confidence. Only some starts reach its moments, and DFT often gives such a metal moments that the real one lacks, so this one's may not be real."]}, "run_times": {"this_property": ["r²SCAN single point with band energies, 5 runs (12 atoms, 486 k-points, spin-polarised): from 33 s (bands at 50 k-points) to 84 s (bands at 320 k-points) on 16 vCPUs (AMD EPYC), summing to 4.8 min.", "BoltzTraP2, band interpolation and Boltzmann transport, 3 runs (12 atoms, 18 bands): from 5 s (50 irreducible k-points) to 7 s (288 irreducible k-points) on 4 vCPUs (AMD EPYC), summing to 17 s.", "Together these used 77 vCPU-minutes."]}}